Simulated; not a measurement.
{"formula": "Ag2Al2TeSe3", "space_group": "C2", "property": "point defect", "of": {"defect": "Si on Al's site"}, "method": {"name": "DD-RSH-CAM supercell at one k-point, with the atoms held where r²SCAN+rVV10 left them after a search in PBEsol, and corrected for its size", "program": "VASP 6.6.1, with our DFT code for the band gap and the permittivities, and pydefect 0.10.1 for the correction", "known_error": "Seventeen donors' levels were 0.19 eV from measured ones on average, but the six deeper than 0.1 eV were 0.4 off and the worst 1.7."}, "notes": ["Charges from +1 to −1 were calculated, in a supercell of 48 atoms whose images lie 11.1 Å apart. There, at one mean-value k-point, away from Γ, VASP relaxed twelve defect structures with PBEsol, and then, with r²SCAN+rVV10, the best at each charge that the defect held. A relaxation stops, often at its first step in the second functional, once it is predicted to gain under 4 meV more in the first or 8 meV in the second, and that gain is counted. One that runs out of steps may have up to 50 meV left. The size correction (after Kumagai and Oba) uses a static permittivity of 8.4 to 8.9 by axis.", "Only the nearest neighbours are listed, so longer bonds may be left out.", "The remaining notes are on the crystal's structure and ground state.", "r²SCAN+rVV10 puts Cu's and Ag's filled d levels too high, so such a compound's gap is typically 0.6 to 1.1 eV too narrow, and can close."], "structure": {"cell": {"a": 12.573, "b": 6.013, "c": 6.137, "beta": 117.71}, "sites": [["Ag", "4c", 0.133, 0, 0.873], ["Al", "4c", 0.129, 0.5251, 0.3892], ["Te", "2a", 0, 0.2886, 0], ["Se", "2b", 0, 0.7369, 0.5], ["Se", "4c", 0.2495, 0.2697, 0.7107]], "relaxed_in": "r²SCAN+rVV10", "starting_structure": "a calculated one from the Open Quantum Materials Database"}, "values": {"host_band_gap_eV": 2.71, "stable_charges": [1, -1], "further_charges_may_be_stable": true, "transition_levels": [{"charges": "+1/-1", "above_valence_band_eV": 2.29, "below_conduction_band_eV": 0.42}]}, "ground_state": {"method": "r²SCAN+rVV10", "program": "our DFT code", "energy_above_hull_meV_per_atom": 29, "magnetic_order": "none"}, "notes_on_the_results": {"notes": ["VASP then ran DD-RSH-CAM on three of the defect's structures and on the perfect cell, with the atoms held. Those are the states that were stable in r²SCAN or might become so, and the hybrid hasn't tested any other charge. The valence-band top is the perfect cell's highest level, moved by r²SCAN's step from its k-point to the true top, and the gap of 2.7 eV is DD-RSH-CAM's by our DFT code. These values leave out spin–orbit coupling, which narrows the ground state's gap by 0.06 eV. DD-RSH-CAM's share of exact exchange falls from 100% at short range to 15% at long range, which is the inverse of the crystal's electronic permittivity, and is half way between at 0.4 Å.", "As the Fermi level rises through the gap, the defect's charge goes from +1 to −1. (+1/−1) lies 2.29 eV above the valence-band top and 0.42 eV below the conduction-band bottom. It takes more than one electron at once, but there the charge 0 lies 0.09 eV higher, so near that a negative U isn't shown.", "Counting from the valence-band top, the study from r²SCAN+rVV10's energies, in HSE06's gap of 2.2 eV, has (+1/−1) at 1.84 eV. That puts (+1/−1) 0.35 eV below HSE06's conduction-band bottom.", "At a charge of +1, it has 3 Se at 2.31 Å and 1 Te at 2.52 Å, where Al had 3 Se at 2.40 Å and 1 Te at 2.60 Å. At a charge of −1, it has 2 Se at 2.45 to 2.48 Å, 1 Te at 2.69 Å and 2 Ag at 2.81 to 2.99 Å, where Al had 3 Se at 2.40 Å and 1 Te at 2.60 Å (of which 1 Se is now 3.98 Å away), and lies 1.8 Å off the site."]}, "run_times": {"this_property": ["Our DFT code, r²SCAN DFPT permittivity and Born charges with their ground state (8 atoms, 75 k-points, 7×7×7 k-mesh for the density and further k-points of its own for the field's response): 63 s on 16 vCPUs (AMD EPYC).", "Our DFT code, RPA@r²SCAN dielectric matrix at one q-point with its ground state (8 atoms, 4 k-points, 857 empty bands, 150 eV screening cutoff): 17 s on 16 vCPUs (AMD EPYC).", "Our DFT code, DD-RSH-CAM single point (8 atoms, 50 k-points): 81 s on 16 vCPUs (AMD EPYC).", "Our DFT code, DD-RSH-CAM's screened stand-in single point with band energies (8 atoms, 50 k-points, bands at 3 k-points): 1.9 min on 16 vCPUs (AMD EPYC).", "Our DFT code, r²SCAN single point, 2 runs (8 atoms): 8 s (50 k-points) and 30 s (200 k-points) on 4 vCPUs.", "Our DFT code, r²SCAN single point with band energies, 2 runs (8 atoms, 50 k-points): 9 s (bands at 5 k-points) and 18 s (bands at 106 k-points) on 4 vCPUs (AMD EPYC).", "Our DFT code, HSE06 single point with band energies (8 atoms, 50 k-points, bands at 3 k-points): 92 s on 16 vCPUs (AMD EPYC).", "Our DFT code, r²SCAN single point with band energies (8 atoms, 5×5×5 k-mesh, bands at 4 k-points): 18 s on 4 vCPUs (AMD EPYC).", "Our DFT code, r²SCAN DFPT Γ-point phonons, permittivity and Born charges with their ground state (8 atoms, 75 k-points, 7×7×7 k-mesh for the density and further k-points of its own for the field's response): 78 s on 16 vCPUs (AMD EPYC).", "pydefect, finite-size charge corrections, 17 runs: 2 to 4 s each on 4 vCPUs (AMD EPYC), summing to 51 s.", "Its runs, timed or not, include those on the perfect crystal, and the semilocal search for the defect's structures."]}}